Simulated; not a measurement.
{"formula": "Mg2Cd2Te3Se", "space_group": "C2", "property": "point defect", "of": {"defect": "Te on Se's site"}, "method": {"name": "r²SCAN+rVV10 supercell at one k-point, searched from several starting structures in PBEsol, corrected for its size, and set against HSE06's band edges", "program": "VASP 6.6.1, with our DFT code for the band edges and the permittivity, and pydefect 0.10.1 for the correction"}, "notes": ["Charges from +2 to −2 were calculated, in a supercell of 48 atoms whose images lie 11.9 Å apart. There, at one mean-value k-point, away from Γ, VASP relaxed 16 defect structures with PBEsol, and then, with r²SCAN+rVV10, the best at each charge that the defect held. A relaxation stops, often at its first step in the second functional, once it is predicted to gain under 4 meV more in the first or 8 meV in the second, and that gain is counted. One that runs out of steps may have up to 50 meV left. The size correction (after Kumagai and Oba) uses a static permittivity of 8.5 to 8.6 by axis.", "An electron that might trap itself beside it wasn't sought. Only the nearest neighbours are listed, so longer bonds may be left out.", "The remaining notes are on the crystal's structure and ground state.", "The gap in r²SCAN+rVV10 is typically 20 to 30% too narrow, by our tests.", "With spin–orbit coupling a gap in r²SCAN+rVV10 is usually too narrow, so it needn't be nearer the real one than the gap without."], "caution": "Some of these results are doubtful; see the notes after them.", "values": {"host_band_gap_eV": 2.32, "stable_charges": [0], "transition_levels": [], "formation_energy_with_fermi_level_at_valence_band_top_eV": {"+2": 0.29, "0": -0.25}, "formation_energy_with_fermi_level_in_mid_gap_eV": -0.25, "growth_for_these_energies": {"favours_the_defect": "most", "chemical_potentials_from_elements_at_0_K_eV": {"Te": -0.09, "Se": -0.98}, "in_equilibrium_with": ["the phases into which the crystal would decompose, in its place", "solid MgSe from the Materials Project", "solid MgTe from the Materials Project"]}}, "structure": {"cell": {"a": 14.217, "b": 6.359, "c": 6.354, "beta": 116.51}, "sites": [["Mg", "4c", 0.1182, 0, 0.3837], ["Cd", "4c", 0.1219, 0.5252, 0.8632], ["Te", "2a", 0, 0.2572, 0], ["Te", "4c", 0.2498, 0.2652, 0.7406], ["Se", "2b", 0, 0.77, 0.5]], "relaxed_in": "r²SCAN+rVV10", "starting_structure": "a calculated one from the Open Quantum Materials Database"}, "ground_state": {"method": "r²SCAN+rVV10", "program": "our DFT code", "energy_above_hull_meV_per_atom": 42, "magnetic_order": "none"}, "notes_on_the_results": {"notes": ["Its formation energy is below zero at every Fermi level, so either the crystal takes up this defect in bulk, or a competing phase that would limit it isn't listed.", "Aligned by the mean electrostatic potential, HSE06's valence-band top lies 0.26 eV below r²SCAN+rVV10's, and its conduction-band bottom 0.12 eV above r²SCAN+rVV10's, whose gap is 1.95 eV with the supercell's settings. These values leave out spin–orbit coupling, which narrows the ground state's gap by 0.20 eV. Unless it is said below, a deep level stays put while those edges move, so its depth changes by that edge's shift.", "The defect is neutral at every Fermi level, with no level in the gap. No positive state was found to be stable in the gap (though the crossing (+2/0) lies only 0.27 eV inside the valence band).", "At a charge of 0, it has 2 Mg at 2.75 Å and 2 Cd at 2.81 Å, where Se had 2 Mg at 2.57 Å and 2 Cd at 2.68 Å.", "At a charge of +2 it or the atoms near it can rearrange, but the best such structure that was found misses being stable by 0.54 eV where it comes nearest: it has 2 Mg at 2.80 to 2.87 Å, 1 Te at 2.88 Å and 1 Cd at 2.92 Å, where Se had 2 Mg at 2.57 Å and 2 Cd at 2.68 Å (of which 1 Cd is now 4.19 Å away), and lies 0.8 Å off the site, and one Te atom has moved 0.8 Å towards the defect's site.", "These energies put the crystal 42 meV per atom above its competing phases of other formulas, so it is taken as level with them, which narrows the chemical potentials' range or fixes them."], "on_the_method": {"known_error": "This sort of defect wasn't checked systematically, but donors' levels deeper than 0.1 eV were 0.4 eV from measured ones on average, and anion vacancies' 0.6 eV; formation energies were 0.5 eV off for Schottky and Frenkel pairs, nearly all in halides, and a like calculation of neutral oxygen vacancies was 0.8 eV off."}}, "run_times": {"this_property": ["Our DFT code, r²SCAN single point, 2 runs (8 atoms): 16 s (32 k-points) and 25 s (147 k-points) on 4 vCPUs (Intel Xeon).", "Our DFT code, r²SCAN single point with band energies, 2 runs (8 atoms, 32 k-points): 8 s (bands at 5 k-points) and 28 s (bands at 85 k-points) on 4 vCPUs (Intel Xeon 6975P-C).", "Our DFT code, HSE06 single point (8 atoms, 32 k-points): 58 s on 16 vCPUs (AMD EPYC).", "Our DFT code, r²SCAN single point with band energies (8 atoms, 75 k-points, bands at 4 k-points): 17 s on 4 vCPUs (AMD EPYC).", "Our DFT code, r²SCAN DFPT Γ-point phonons, permittivity and Born charges with their ground state (8 atoms, 60 k-points, 6×6×6 k-mesh for the density and further k-points of its own for the field's response): 1.8 min on 16 vCPUs (AMD EPYC).", "pydefect, finite-size charge corrections, 15 runs: 2 to 3 s each on 4 vCPUs (AMD EPYC), summing to 43 s.", "Its runs, timed or not, include those on the perfect crystal, and any on an element, but not those behind its hull of competing phases."]}}